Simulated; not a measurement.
{"series": "on Ru(0001), with a quarter layer of O in hcp hollows (2×2): HfL₄ dissociates at its bond to L", "what_changes": "the ligand L", "about": "These values are gathered from the members' own records, and the series may have further members that aren't given here. A pair of members is compared in the methods that have both. The methods disagree on it if two put it in opposite orders, each by more than any stated margin, and it's otherwise too close to tell if one is within that margin. Signs are counted likewise. A percentage is null where the mean size is within the margin. Agreement between methods doesn't show that they're right.", "quantities": [{"quantity": "the barrier from the lowest earlier minimum on the surface to the saddle, in eV", "methods_and_checks": ["Plane-wave PAW DFT on slabs in the DFT code, with no zero-point terms. A learned potential proposed the structures, r²SCAN+rVV10 converged them, and any other method is a single point on those. This sort of step missed our check against measurements. Against 10 barriers from the gas to the dissociation of H₂, CH₄ and NH₃ on elemental metals, derived from experiments, r²SCAN+rVV10 was off by 0.34 eV on average (55% of their mean size), and too low in 9. Of 24 differences over 0.3 eV between those cases, r²SCAN+rVV10 had the right sign in 24, and was off by 0.26 eV (35%) on average. Most of the references are for a rigid face, where ours relaxes. That of H₂ on Ru is on the way in from the gas, where ours is a later saddle. No precursor was checked. RPBE has no dispersion term, so can put a state that dispersion binds, as it does a large adsorbed molecule, far too high. The methods' agreement is therefore also counted without it."], "members": [{"member": "Cl", "r²SCAN+rVV10": 0.36, "rev-vdW-DF2": 0.28, "RPBE": 0.27}, {"member": "NMe₂", "note": "Its own record lists a doubt.", "r²SCAN+rVV10": 0.2, "rev-vdW-DF2": 0.17, "RPBE": 0.18}], "agreement": {"margin": 0.03, "all methods but RPBE": {"on_each_member's_sign": {"agree": 2, "disagree": 0}, "on_each_pair's_order": {"agree": 1, "disagree": 0}}, "all methods": {"on_each_member's_sign": {"agree": 2, "disagree": 0}, "on_each_pair's_order": {"agree": 1, "disagree": 0}}, "rev-vdW-DF2 against r²SCAN+rVV10": {"on_each_member's_sign": {"agree": 2, "disagree": 0}, "on_each_pair's_order": {"agree": 1, "disagree": 0}, "mean_difference": -0.055, "mean_absolute_difference_as_percent_of_the_mean_size": 19.6, "mean_absolute_difference_in_changes_between_members_as_percent_of_their_mean_size": 31.2}, "RPBE against r²SCAN+rVV10": {"on_each_member's_sign": {"agree": 2, "disagree": 0}, "on_each_pair's_order": {"agree": 1, "disagree": 0}, "mean_difference": -0.055, "mean_absolute_difference_as_percent_of_the_mean_size": 19.6, "mean_absolute_difference_in_changes_between_members_as_percent_of_their_mean_size": 43.7}}}, {"quantity": "the largest rise on the whole way from the reactants to the products, any desorption included, in eV", "methods_and_checks": ["Plane-wave PAW DFT on slabs in the DFT code, with no zero-point terms. A learned potential proposed the structures, r²SCAN+rVV10 converged them, and any other method is a single point on those. This sort of step missed our check against measurements. Against 10 barriers from the gas to the dissociation of H₂, CH₄ and NH₃ on elemental metals, derived from experiments, r²SCAN+rVV10 was off by 0.34 eV on average (55% of their mean size), and too low in 9. Of 24 differences over 0.3 eV between those cases, r²SCAN+rVV10 had the right sign in 24, and was off by 0.26 eV (35%) on average. Most of the references are for a rigid face, where ours relaxes. That of H₂ on Ru is on the way in from the gas, where ours is a later saddle. No precursor was checked. RPBE has no dispersion term, so can put a state that dispersion binds, as it does a large adsorbed molecule, far too high. The methods' agreement is therefore also counted without it."], "members": [{"member": "Cl", "r²SCAN+rVV10": 0.36, "rev-vdW-DF2": 0.28, "RPBE": 0.27}, {"member": "NMe₂", "note": "Its own record lists a doubt.", "r²SCAN+rVV10": 0.2, "rev-vdW-DF2": 0.17, "RPBE": 0.98}], "agreement": {"margin": 0.03, "all methods but RPBE": {"on_each_member's_sign": {"agree": 2, "disagree": 0}, "on_each_pair's_order": {"agree": 1, "disagree": 0}}, "all methods": {"on_each_member's_sign": {"agree": 2, "disagree": 0}, "on_each_pair's_order": {"agree": 0, "disagree": 1}}, "rev-vdW-DF2 against r²SCAN+rVV10": {"on_each_member's_sign": {"agree": 2, "disagree": 0}, "on_each_pair's_order": {"agree": 1, "disagree": 0}, "mean_difference": -0.055, "mean_absolute_difference_as_percent_of_the_mean_size": 19.6, "mean_absolute_difference_in_changes_between_members_as_percent_of_their_mean_size": 31.2}, "RPBE against r²SCAN+rVV10": {"on_each_member's_sign": {"agree": 2, "disagree": 0}, "on_each_pair's_order": {"agree": 0, "disagree": 1}, "mean_difference": 0.345, "mean_absolute_difference_as_percent_of_the_mean_size": 155.4, "mean_absolute_difference_in_changes_between_members_as_percent_of_their_mean_size": 543.8}}}, {"quantity": "the saddle's energy from the gas, in eV", "methods_and_checks": ["Plane-wave PAW DFT on slabs in the DFT code, with no zero-point terms. A learned potential proposed the structures, r²SCAN+rVV10 converged them, and any other method is a single point on those. This sort of step missed our check against measurements. Against 10 barriers from the gas to the dissociation of H₂, CH₄ and NH₃ on elemental metals, derived from experiments, r²SCAN+rVV10 was off by 0.34 eV on average (55% of their mean size), and too low in 9. Of 24 differences over 0.3 eV between those cases, r²SCAN+rVV10 had the right sign in 24, and was off by 0.26 eV (35%) on average. Most of the references are for a rigid face, where ours relaxes. That of H₂ on Ru is on the way in from the gas, where ours is a later saddle. No precursor was checked. RPBE has no dispersion term, so can put a state that dispersion binds, as it does a large adsorbed molecule, far too high. The methods' agreement is therefore also counted without it."], "members": [{"member": "Cl", "r²SCAN+rVV10": -2.45, "rev-vdW-DF2": -2.01, "RPBE": -0.05}, {"member": "NMe₂", "note": "Its own record lists a doubt.", "r²SCAN+rVV10": -3.02, "rev-vdW-DF2": -2.47, "RPBE": 0.98}], "agreement": {"margin": 0.03, "all methods but RPBE": {"on_each_member's_sign": {"agree": 2, "disagree": 0}, "on_each_pair's_order": {"agree": 1, "disagree": 0}}, "all methods": {"on_each_member's_sign": {"agree": 1, "disagree": 1}, "on_each_pair's_order": {"agree": 0, "disagree": 1}}, "rev-vdW-DF2 against r²SCAN+rVV10": {"on_each_member's_sign": {"agree": 2, "disagree": 0}, "on_each_pair's_order": {"agree": 1, "disagree": 0}, "mean_difference": 0.495, "mean_absolute_difference_as_percent_of_the_mean_size": 18.1, "mean_absolute_difference_in_changes_between_members_as_percent_of_their_mean_size": 19.3}, "RPBE against r²SCAN+rVV10": {"on_each_member's_sign": {"agree": 1, "disagree": 1}, "on_each_pair's_order": {"agree": 0, "disagree": 1}, "mean_difference": 3.2, "mean_absolute_difference_as_percent_of_the_mean_size": 117.0, "mean_absolute_difference_in_changes_between_members_as_percent_of_their_mean_size": 280.7}}}, {"quantity": "the adsorption energy, in eV", "methods_and_checks": ["Plane-wave PAW DFT on slabs in the DFT code, with no zero-point terms. A learned potential proposed the structures, r²SCAN+rVV10 converged them, and any other method is a single point on those. This sort of step missed our check against measurements. Against 10 barriers from the gas to the dissociation of H₂, CH₄ and NH₃ on elemental metals, derived from experiments, r²SCAN+rVV10 was off by 0.34 eV on average (55% of their mean size), and too low in 9. Of 24 differences over 0.3 eV between those cases, r²SCAN+rVV10 had the right sign in 24, and was off by 0.26 eV (35%) on average. Most of the references are for a rigid face, where ours relaxes. That of H₂ on Ru is on the way in from the gas, where ours is a later saddle. No precursor was checked. RPBE has no dispersion term, so can put a state that dispersion binds, as it does a large adsorbed molecule, far too high. The methods' agreement is therefore also counted without it."], "members": [{"member": "Cl", "r²SCAN+rVV10": -2.81, "rev-vdW-DF2": -2.29, "RPBE": -0.32}, {"member": "NMe₂", "note": "Its own record lists a doubt.", "r²SCAN+rVV10": -3.22, "rev-vdW-DF2": -2.64, "RPBE": 0.8}], "agreement": {"margin": 0.03, "all methods but RPBE": {"on_each_member's_sign": {"agree": 2, "disagree": 0}, "on_each_pair's_order": {"agree": 1, "disagree": 0}}, "all methods": {"on_each_member's_sign": {"agree": 1, "disagree": 1}, "on_each_pair's_order": {"agree": 0, "disagree": 1}}, "rev-vdW-DF2 against r²SCAN+rVV10": {"on_each_member's_sign": {"agree": 2, "disagree": 0}, "on_each_pair's_order": {"agree": 1, "disagree": 0}, "mean_difference": 0.55, "mean_absolute_difference_as_percent_of_the_mean_size": 18.2, "mean_absolute_difference_in_changes_between_members_as_percent_of_their_mean_size": 14.6}, "RPBE against r²SCAN+rVV10": {"on_each_member's_sign": {"agree": 1, "disagree": 1}, "on_each_pair's_order": {"agree": 0, "disagree": 1}, "mean_difference": 3.26, "mean_absolute_difference_as_percent_of_the_mean_size": 108.0, "mean_absolute_difference_in_changes_between_members_as_percent_of_their_mean_size": 373.2}}}, {"quantity": "the reaction energy, in eV", "methods_and_checks": ["Plane-wave PAW DFT on slabs in the DFT code, with no zero-point terms. A learned potential proposed the structures, r²SCAN+rVV10 converged them, and any other method is a single point on those. This sort of step missed our check against measurements. Against 10 barriers from the gas to the dissociation of H₂, CH₄ and NH₃ on elemental metals, derived from experiments, r²SCAN+rVV10 was off by 0.34 eV on average (55% of their mean size), and too low in 9. Of 24 differences over 0.3 eV between those cases, r²SCAN+rVV10 had the right sign in 24, and was off by 0.26 eV (35%) on average. Most of the references are for a rigid face, where ours relaxes. That of H₂ on Ru is on the way in from the gas, where ours is a later saddle. No precursor was checked. RPBE has no dispersion term, so can put a state that dispersion binds, as it does a large adsorbed molecule, far too high. The methods' agreement is therefore also counted without it."], "members": [{"member": "Cl", "r²SCAN+rVV10": -2.68, "rev-vdW-DF2": -2.26, "RPBE": -0.31}, {"member": "NMe₂", "note": "Its own record lists a doubt.", "r²SCAN+rVV10": -3.55, "rev-vdW-DF2": -2.95, "RPBE": 0.61}], "agreement": {"margin": 0.03, "all methods but RPBE": {"on_each_member's_sign": {"agree": 2, "disagree": 0}, "on_each_pair's_order": {"agree": 1, "disagree": 0}}, "all methods": {"on_each_member's_sign": {"agree": 1, "disagree": 1}, "on_each_pair's_order": {"agree": 0, "disagree": 1}}, "rev-vdW-DF2 against r²SCAN+rVV10": {"on_each_member's_sign": {"agree": 2, "disagree": 0}, "on_each_pair's_order": {"agree": 1, "disagree": 0}, "mean_difference": 0.51, "mean_absolute_difference_as_percent_of_the_mean_size": 16.4, "mean_absolute_difference_in_changes_between_members_as_percent_of_their_mean_size": 20.7}, "RPBE against r²SCAN+rVV10": {"on_each_member's_sign": {"agree": 1, "disagree": 1}, "on_each_pair's_order": {"agree": 0, "disagree": 1}, "mean_difference": 3.27, "mean_absolute_difference_as_percent_of_the_mean_size": 104.8, "mean_absolute_difference_in_changes_between_members_as_percent_of_their_mean_size": 205.7}}}]}